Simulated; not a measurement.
{"formula": "Dy2O3", "space_group": "C2/m", "property": "self-trapping of a carrier as a small polaron", "of": {"carrier": "electron"}, "method": {"name": "r²SCAN supercell at one k-point, searched from several distortions in PBEsol, with the carrier's self-interaction avoided by taking its energy from an orbital of the distorted, neutral cell and its forces from a run with a twentieth of it, and corrected for the cell's size", "program": "VASP 6.6.1, with our DFT code for the permittivities, and pydefect 0.10.1 for the correction", "known_error": "In 34 cases in oxides and halides, of which only three were free holes, it agreed with measurement on whether a carrier traps itself."}, "notes": ["The 4f shell of Dy is frozen, so the electron can't go into it here. If it does in the real crystal, it is trapped more deeply.", "The remaining notes are on the crystal's structure and ground state.", "Dy is calculated as trivalent, with its 4f electrons held in the core, so their moment and levels are left out. Its PAW file is pslibrary's, regenerated with an added f projector that was set by agreement with VASP.", "The gap in r²SCAN is usually too narrow, but the 4f levels that are left out, above all Pr's and Tb's, can really lie inside a wide gap, and make the real one narrower still."], "caution": "Some of these results are doubtful; see the notes after them.", "values": {"trapping_energy_eV": null}, "structure": {"cell": {"a": 13.91, "b": 3.486, "c": 8.596, "beta": 100.07}, "sites": [["Dy", "4i", 0.135, 0, 0.487], ["Dy", "4i", 0.1907, 0, 0.1373], ["Dy", "4i", 0.4669, 0, 0.1869], ["O", "2a", 0, 0, 0], ["O", "4i", 0.0287, 0, 0.6564], ["O", "4i", 0.2941, 0, 0.3764], ["O", "4i", 0.3251, 0, 0.0299], ["O", "4i", 0.3721, 0, 0.7175]], "relaxed_in": "r²SCAN", "starting_structure": "a calculated one from the Open Quantum Materials Database"}, "ground_state": {"method": "r²SCAN", "program": "our DFT code", "energy_above_hull_meV_per_atom": 27, "magnetic_order_without_4f_moments": "none"}, "notes_on_the_results": {"notes": ["The supercell has 75 atoms, and its images lie 10.2 Å apart. In that cell, at one mean-value k-point, away from Γ, VASP relaxed four starting distortions with PBEsol, and then with r²SCAN the lowest that stayed localised. In r²SCAN, at that k-point, the undistorted cell's lowest empty orbital is 84% on Dy and 16% on O, counting only what lies within spheres about the atoms, which would miss much of it if it is s-like. The electron's level is the energy of the lowest empty orbital of the distorted, neutral cell.", "The numbers below aren't settled, and the electron may not be trapped at all, since it is spread over many atoms, and bound only by the correction for the cell's size.", "The electron traps itself, and gains 0.31 eV over a free one at the conduction-band bottom. Its level lies 1.36 eV below that edge, and the distortion costs 1.05 eV of that. But little of this electron lies on any one atom. Beside defects, such electrons came out up to 1 eV deeper than in HSE06, so it may really be free. In this small cell the electron is on the verge of spreading out, so these numbers are for the lowest-energy structure in which it stayed localised. The true polaron may be a little wider, with a slightly different energy, and its level's depth is less certain than usual.", "11% of its orbital is on one Dy, with 49% in all on five more Dy, up to 5.0 Å away. The first Dy's 7 bonds to O, of 2.23 to 2.56 Å, change by between −0.03 and +0.10 Å.", "These energies already include pydefect's correction for the cell's small size, mostly for the ions' polarisation beyond it. It lowers the electron's energy by 0.38 eV and deepens its level by 0.76 eV, but those parts depend on the supercell, and only the totals belong to the crystal. The correction uses a high-frequency permittivity of 4.0 to 4.1 by axis, and a static permittivity of 18 to 28 by axis.", "Hopping barrier: not settled, since at a hop's midpoint the carrier spreads too far for this cell to show whether it is still bound.", "The remaining notes are on the crystal's structure and ground state.", "The crystal lies 27 meV per atom above another structure of this formula, one from the Materials Project in space group Ia-3."]}, "run_times": {"this_property": ["Our DFT code, r²SCAN single point (15 atoms, 60 k-points): 9 s on 4 vCPUs (AMD EPYC).", "Our DFT code, r²SCAN DFPT Γ-point phonons, permittivity and Born charges with their ground state (15 atoms, 60 k-points, 80-point k-mesh for the field's response in a reduced basis, 192-point k-mesh for the sum of the electric susceptibility): 12 min on 16 vCPUs (Intel Xeon).", "pydefect, finite-size charge corrections, 9 runs: 2 to 5 s each on 4 vCPUs (AMD EPYC), summing to 33 s."]}}